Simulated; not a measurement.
{"formula": "Sc6PdTe2", "space_group": "P-62m", "property": "orbital make-up of the electronic states", "method": {"name": "r²SCAN, with Löwdin's projections of the states", "program": "our DFT code", "known_error": "In our tests on 61 crystals, our DFT code and VASP agreed within 0.05 eV on a centre and 1 point on a share nine times in ten, but another choice of orbitals often changes a share by 10 to 60% of itself, and typically moves a centre by 0.1 eV, or by 0.3 for an early metal's d and 0.7 for a metal's p."}, "notes": ["Our DFT code projects the states on free atoms' orbitals, made orthogonal by Löwdin's method, and our own script averages over energy, so counts and shares are approximate.", "The values leave out spin–orbit coupling."], "caution": "The crystal's structure or ground state is in some doubt; see the notes after the results.", "structure": {"cell": {"a": 7.817, "c": 3.781}, "sites": [["Sc", "3f", 0.3949, 0, 0], ["Sc", "3g", 0.7531, 0, 0.5], ["Pd", "1a", 0, 0, 0], ["Te", "2d", "1/3", "2/3", 0.5]], "relaxed_in": "r²SCAN", "starting_structure": "a calculated one from the Alexandria database"}, "values": {"filled_shells": null, "shares_at_the_fermi_level_percent": null}, "ground_state": {"method": "r²SCAN", "program": "our DFT code", "energy_above_hull_meV_per_atom": 7, "magnetic_order": "ferromagnetic", "kind_of_order_is_decided_in_this_method": false}, "notes_on_the_results": {"notes": ["A run for this analysis departs from the ground state's: a moment differs by 0.39 μB. So one of the two isn't converged, or they are in different states. For that reason its figures, which follow, don't count as the crystal's values. Filled states per atom, of the shells that this analysis covers, with their centre, and in brackets their mean energies around the 10% and the 90% mark: Sc 3d, 1.9 electrons at −1.44 eV (−4.73 to −0.12); Pd 4d, 9.2 electrons at −3.88 eV (−4.32 to −3.60); Te 5s, 1.7 electrons at −12.73 eV (−13.14 to −11.06); Te 5p, 4.5 electrons at −4.58 eV (−5.77 to −2.66). Energies are from the Fermi level, and states are counted down to −12 eV, or −17 for Sc 3d, Te 5s and Te 5p. A shell may have gaps between its marks, and a little weight in a distant band can pull either one far out. The d shell of Sc is wide enough to take in part of its neighbours' states, so its count can be too high.", "A run for this analysis departs from the ground state's: a moment differs by 0.39 μB. So one of the two isn't converged, or they are in different states. For that reason its figures, which follow, don't count as the crystal's values. States at the Fermi level, per eV and per atom of each element: Sc 3d 1.276, Pd 4d 0.204, Te 5s 0.005 and Te 5p 0.059. So the states there are 83% Sc 3d, 2% Pd 4d, 1% Te 5p and 13% in other orbitals. The d shell of Sc is wide enough to take in part of its neighbours' states, so its share can be too high. All the states, of both spins, per eV and atom: 1.022 at the Fermi level. Below it they average 1.225 over 0.3 eV and 0.807 over 1.5 eV, and above it 0.857 and 0.935. Within 1.5 eV of the Fermi level, and averaged over about 0.1 eV, that density is highest (1.43) at the upper end of that range. It is lowest (0.43) at −1.30 eV.", "The remaining notes are on the crystal's structure and ground state.", "DFT often gives a metal weak moments that the real one lacks, so this one's may not be real."]}, "run_times": {"this_property": ["Our DFT code, r²SCAN single point with density of states, 4 runs (9 atoms, 1,700-point k-mesh for the density of states, spin-polarised): from 52 s (324 k-points) to 2.5 min (896 k-points) on 16 vCPUs (AMD EPYC), summing to 7.1 min."]}}